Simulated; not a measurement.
{"formula": "CdAl2S4", "space_group": "I-4", "property": "piezoelectric response", "method": {"name": "r²SCAN, from the Berry phases and stresses of strained cells, the Born charges and the vibrations at Γ, at 0 K", "program": "dft", "known_error": "In our tests of r²SCAN on three crystals like wurtzite, d₃₃ was 2 to 20% from the measured one, and a soft crystal's coefficients, or those whose electrons' and atoms' parts largely cancel, can be much further off."}, "notes": ["The coefficients are the independent ones of one domain, in Voigt's notation, with x along a and y in the plane of a and b. e is for a held strain, and d for a free crystal. Both change sign in the inverted crystal.", "The remaining notes are on the crystal's structure and ground state.", "The gap in r²SCAN is typically 20 to 30% too narrow, by our tests."], "values": {"largest_longitudinal_e_C_per_m2": 0.31, "largest_longitudinal_d_pC_per_N": 4.9, "largest_shear_d_pC_per_N": 10.2, "size_of_hydrostatic_d_pC_per_N": 0.0, "largest_longitudinal_g_mV_m_per_N": 70.9, "largest_thickness_coupling_k2_percent": 1.6, "largest_shear_thickness_coupling_k2_percent": 3.3, "largest_clamped_film_e31f_C_per_m2": 0.27, "largest_harvesting_figure_GPa": 1.1, "e_C_per_m2": {"e14": 0.25, "e15": -0.11, "e31": -0.07, "e36": 0.26}, "d_pC_per_N": {"d14": 7.2, "d15": -3.1, "d31": -2.6, "d36": 8.7}, "elastic_constants_GPa": {"C11": 64.2, "C12": 29.3, "C13": 37.2, "C33": 60.0, "C44": 34.6, "C66": 30.5, "C16": 2.2}}, "structure": {"cell": {"a": 5.597, "c": 10.163}, "sites": [["Cd", "2a", 0, 0, 0], ["Al", "2b", 0, 0, 0.5], ["Al", "2c", 0, 0.5, 0.25], ["S", "8g", 0.2361, 0.2202, 0.6339]], "relaxed_in": "r²SCAN", "starting_structure": "a measured one from the Crystallography Open Database"}, "ground_state": {"method": "r²SCAN", "program": "dft", "energy_above_hull_meV_per_atom": 0, "magnetic_order": "none"}, "notes_on_the_results": {"notes": ["The longitudinal e is largest in size along (x, y, z) = (0.46, 0.67, 0.58), at +0.31 C/m². Of that, −0.54 comes from the electrons with the atoms held, and +0.85 from the atoms' shifts.", "A plate's most nearly longitudinal thickness vibration has a coupling k² of up to 1.6%, with the plate's normal along (x, y, z) = (0.45, 0.70, 0.55). Along it, the static permittivity with the cell held is 7.6, and the stiffness against stretching is 86 GPa. A shear thickness vibration's k² is up to 3.3%, with the normal along (x, y, z) = (−0.15, 0.71, 0.69). Its motion is along (x, y, z) = (0.98, 0.15, 0.12), with an e of 0.26 C/m² in size and a stiffness at zero field of 30.8 GPa. The static permittivity along that normal is 7.6.", "In a film that its substrate holds in the plane, the transverse coefficient e₃₁,f, which is the charge on its faces for a stretch in the plane, is up to 0.27 C/m² in size, with the film's normal along (x, y, z) = (−0.15, 0.99, 0.09). With that normal, e₃₁,f is −0.27 C/m² for a stretch along (x, y, z) = (−0.69, −0.17, 0.70), against +0.25 for one across that. Of the −0.27, +0.46 comes from the electrons with the atoms held, and −0.73 from the atoms' shifts. The harvesting figure e₃₁,f²/ε is up to 1.1 GPa, with the normal along (x, y, z) = (−0.15, 0.98, 0.09), where the film's relative permittivity is 7.7.", "In size, the largest longitudinal d is 4.9 pC/N, along (x, y, z) = (0.43, 0.69, 0.58). The largest voltage coefficient g of a plate with electrodes on its faces, which is d over the free crystal's permittivity, both along its normal, is 70.9 mV m/N, along (x, y, z) = (0.43, 0.69, 0.58). The largest shear coefficient of any cut is 10.2 pC/N in size, with the field along c, and the shear in the plane normal to the field. The crystal isn't polar, so an equal pressure on all sides gives no polarisation."]}, "run_times": {"this_property": ["r²SCAN DFPT Γ-point phonons, permittivity and Born charges with their ground state (7 atoms, 4×4×4 k-mesh, further k-points of its own for the field's response): 22 s on 16 vCPUs (AMD EPYC).", "r²SCAN single point with Berry-phase polarisation, 5 runs (7 atoms, 5×5×5 k-mesh): 8 to 14 s each on 4 vCPUs (AMD EPYC), summing to 60 s.", "Together these used 9.9 vCPU-minutes."]}}